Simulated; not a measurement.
{"formula": "Ni2Pt7", "space_group": "P-31m", "property": "relaxed structure and formation energy", "method": {"name": "r²SCAN", "program": "our DFT code", "known_error": "On magnetic metals in our tests, it missed measured formation enthalpies by 0.08 eV per atom and volumes by 2% on average. Its competing phases and elements may have used one too. Put on one zero, their energies agreed within 0.13 meV per atom in nine of ten, but about one magnetic run in fifty ended in another state."}, "notes": ["A learned potential took the relaxation's first steps, and DFT finished it. No distortion of lower symmetry was looked for, except any that an order of spins or orbitals brings, so the crystal may be unstable against one.", "The values with spin–orbit coupling rest on a further run, with no atom moved and the spins started along c. All the others leave it out. In our tests on six compounds, our DFT code and VASP differed by 0.01 eV per atom on average in the coupling's effect on the formation energy.", "The hull is built from a list of measured and predicted phases of these elements, in the same method. Most of those were relaxed by a learned potential and then loosely by DFT, which in a few left the potential's cell as it was.", "In our tests the cohesive energies of 22 transition metals missed by 0.4 eV per atom on average, and a compound carries its elements' errors in proportion.", "The states at the Fermi level are averaged over about 0.1 eV.", "A label such as Pt1 counts that element's sites, in the structure's order.", "The formation energy is relative to ferromagnetic fcc Ni and fcc Pt.", "Our list of phases has no other structure of this formula, so none was compared.", "r²SCAN can give a metal moments that are too large, or that the real one lacks, and can choose the wrong order."], "values": {"formation_energy_eV_per_atom": -0.093, "energy_above_hull_meV_per_atom": 0, "cohesive_energy_eV_per_atom": 5.55, "band_gap_eV": 0.0, "states_at_fermi_level_per_eV_per_atom": 0.65, "unenhanced_sommerfeld_coefficient_mJ_per_K2_per_mol_of_atoms": 1.54, "density_g_per_cm3": 18.79, "volume_Å3_per_atom": 14.56, "magnetic_order": "antiferromagnetic", "kind_of_order_is_decided_in_this_method": true, "net_moment_μB_per_formula_unit": 0.0, "formation_energy_with_spin_orbit_eV_per_atom": -0.079, "band_gap_with_spin_orbit_eV": 0.0, "states_at_fermi_level_with_spin_orbit_per_eV_per_atom": 0.72, "dimensions_of_bonding": 3, "is_polar": false, "nearest_neighbours_Å": {"Ni–Pt": 2.66, "Pt–Pt": 2.68}, "neighbours": {"Ni": "9 Pt (6 at 2.66 and 3 at 2.75 Å) and 3 Ni at 2.75 Å [cuboctahedron]", "Pt1": "6 Pt at 2.68 Å and 6 Ni at 2.75 Å [cuboctahedron]", "Pt2": "2 Ni at 2.66 Å and 10 Pt at 2.68 to 2.87 Å [cuboctahedron]"}, "lowest_mixture_of_other_formulas": [{"formula": "NiPt3", "space_group": "R-3m", "share_of_atoms": 0.8, "formation_energy_eV_per_atom": -0.098, "structure_is_by_analogy": true}, {"formula": "NiPt8", "space_group": "I4/mmm", "share_of_atoms": 0.2, "formation_energy_eV_per_atom": -0.046, "structure_is_from": "OQMD"}], "energy_above_that_mixture_meV_per_atom": -6}, "structure": {"cell": {"a": 4.765, "c": 6.664}, "sites": [["Ni", "2c", "1/3", "2/3", 0], ["Pt", "1a", 0, 0, 0], ["Pt", "6k", 0.3385, 0, 0.3215]], "relaxed_in": "r²SCAN", "before_relaxation": {"source": "a calculated one from the Alexandria database", "space_group": "P-31m", "cell": {"a": 4.785, "c": 6.743}, "sites": [["Ni", "2c", "1/3", "2/3", 0], ["Pt", "1a", 0, 0, 0], ["Pt", "6k", 0.3374, 0, 0.3231]]}}, "notes_on_the_results": {"notes": ["The relaxed crystal is itself among the listed phases, one from Alexandria."]}, "run_times": {"relaxation_and_ground_state": ["The learned potential PET-OMat, first guess at the structure, which DFT may not use (9 atoms): 8 s on 4 vCPUs (AMD EPYC).", "Our DFT code, r²SCAN single point, 4 runs (9 atoms): from 9 s (384 k-points, light settings) to 24 s (384 k-points, spin-polarised, light settings) on 4 vCPUs (AMD EPYC), summing to 63 s.", "Our DFT code, r²SCAN single point, 8 runs (spin-polarised): from 12 s to 26 s (both of those: 18 atoms, 192 k-points, light settings) on 16 vCPUs (AMD EPYC), summing to 2.8 min.", "Our DFT code, r²SCAN relaxation, 4 runs (spin-polarised): from 13 s (9 atoms, 384 k-points, 5 steps) to 22 s (18 atoms, 324 k-points, 4 steps) on 16 vCPUs (AMD EPYC), summing to 71 s.", "Our DFT code, r²SCAN relaxation, 2 runs (18 atoms, spin-polarised): 3.5 min (192 k-points, 6 steps) and 5.9 min (324 k-points, 5 steps) on 16 vCPUs (AMD EPYC).", "Our DFT code, r²SCAN single point, 2 runs (18 atoms, 324 k-points, spin-polarised): 1.9 to 2.1 min each on 16 vCPUs (AMD EPYC).", "Our DFT code, r²SCAN single point with band energies (18 atoms, 324 k-points, bands at 95 k-points, spin-polarised): 48 s on 16 vCPUs (AMD EPYC).", "Our DFT code, r²SCAN single point with density of states (18 atoms, 108 k-points, 864-point k-mesh for the density of states, spin-polarised): 27 s on 16 vCPUs (AMD EPYC).", "Our DFT code, r²SCAN+SOC single point with density of states (18 atoms, 108 k-points, 864-point k-mesh for the density of states): 8.5 min on 16 vCPUs (AMD EPYC).", "Together these used 7.3 vCPU-hours."]}}